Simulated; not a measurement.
{"formula": "YbSc3(BO3)4", "space_group": "P-1", "property": "band gap", "method": {"name": "HSE06, without phonons or spin–orbit coupling", "program": "dft", "known_error": "We have no test on such magnets, and in our tests on 44 magnetic insulators of 3d metals HSE06 missed the measured gap by 0.7 eV on average."}, "notes": ["Whether the gap is direct is left open, since the calculated cell is nearly 2 copies of a smaller one, whose bands it folds together.", "Spin–orbit coupling, which is left out, splits a partly filled f shell, and may change this gap markedly.", "The remaining notes are on the crystal's structure and ground state.", "r²SCAN binds trivalent Yb too weakly, by about 0.6 eV for each Yb atom beyond its usual error, and divalent YbCl₂ by 0.4, in our tests against measurement. It also puts Yb's filled 4f levels too high, which narrows the gap of a compound of divalent Yb or closes it.", "r²SCAN can choose the wrong magnetic order, or give one to a crystal that really has none."], "caution": "The crystal's structure or ground state is in some doubt; see the notes after the results.", "values": {"band_gap_eV": 4.77, "gap_type": null, "least_direct_gap_eV": null, "band_gap_with_spin_orbit_eV": null}, "structure": {"cell": {"a": 4.801, "b": 5.872, "c": 7.607, "alpha": 104.98, "beta": 90.14, "gamma": 90.26}, "sites": [["Yb", "1a", 0, 0, 0], ["Sc", "1b", 0, 0, 0.5], ["Sc", "1e", 0.5, 0.5, 0], ["Sc", "1h", 0.5, 0.5, 0.5], ["B", "2i", 0.0025, 0.4955, 0.7471], ["B", "2i", 0.4977, 0.9973, 0.2573], ["O", "2i", 0.1434, 0.3542, 0.6018], ["O", "2i", 0.1518, 0.6314, 0.8917], ["O", "2i", 0.2116, 0.9965, 0.2603], ["O", "2i", 0.285, 0.4953, 0.2503], ["O", "2i", 0.3531, 0.8537, 0.6047], ["O", "2i", 0.3676, 0.1485, 0.8879]], "relaxed_in": "r²SCAN", "starting_structure": "a guess, made by putting other elements into another crystal's structure, and relaxing or resizing it with learned potentials"}, "ground_state": {"method": "r²SCAN", "program": "dft", "energy_above_hull_meV_per_atom": 12, "band_gap_eV": 0.9, "band_gap_with_spin_orbit_eV": 0.77, "magnetic_order": "ferromagnetic", "kind_of_order_is_decided_in_this_method": false}, "notes_on_the_results": {"notes": ["HSE06 with spin–orbit coupling isn't set up here for magnets. The change that the coupling makes in r²SCAN would leave a gap of 4.64 eV, but what it does to this partly filled shell there needn't hold in HSE06.", "The remaining notes are on the crystal's structure and ground state.", "Learned potentials relaxed some other structures of this formula and put them higher, and DFT didn't calculate them, so one may still be lower.", "The magnetic order is undecided, since the lowest states are too close to rank with confidence.", "The gap depends on the order: in r²SCAN and on the same k-points, another state, with opposed spins and no net moment, has a gap that is 0.07 eV wider."]}, "run_times": {"this_property": ["HSE06 single point with band energies (20 atoms, 45 k-points, bands at 10 k-points, spin-polarised): 16 min on 16 vCPUs (AMD EPYC)."]}}